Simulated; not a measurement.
{"formula": "K2PdCl6", "space_group": "Fm-3m", "property": "band gap under pressure", "method": {"name": "r²SCAN, from cells of slightly less and more volume with the shape and atoms relaxed, at 0 K", "program": "dft", "known_error": "In our tests of r²SCAN on nine mostly stiff crystals without moments, the gap's dE/d ln V was on average 1.0 eV from the measured one and its dE/dP 7 meV per GPa, though a soft crystal's error per GPa can be many times that."}, "notes": ["The remaining notes are on the crystal's structure and ground state.", "In our tests on compounds of Rh, Ir, Pd, Pt or Au with oxygen or a halogen, the gap in r²SCAN was typically 30 to 50% narrower than HSE06's, which may itself be too wide."], "values": {"gap_slope_with_pressure_meV_per_GPa": -103, "gap_slope_with_log_volume_eV": 1.83, "least_direct_gap_slope_with_log_volume_eV": 1.77, "hydrostatic_bulk_modulus_GPa": 17.7}, "structure": {"cell": {"a": 9.758}, "sites": [["K", "8c", 0.25, 0.25, 0.25], ["Pd", "4a", 0, 0, 0], ["Cl", "24e", 0.2385, 0, 0]], "relaxed_in": "r²SCAN", "starting_structure": "a measured one from the Crystallography Open Database"}, "ground_state": {"method": "r²SCAN", "program": "dft", "energy_above_hull_meV_per_atom": 0, "band_gap_eV": 1.33, "magnetic_order": "none"}, "notes_on_the_results": {"notes": ["With 2% less and more volume (steps of 0.02 in ln V), and the shape and atoms relaxed, the pressure changes by +0.38 and −0.33 GPa, which is a bulk modulus of 17.7 GPa.", "The r²SCAN gap changes by −37 meV when squeezed and by +36 meV when stretched, so dE/d ln V is 1.83 eV and dE/dP is −103.1 meV per GPa.", "The least direct gap changes by −36 meV when squeezed and by +35 meV when stretched, so its dE/d ln V is 1.77 eV and its dE/dP is −99.7 meV per GPa."]}, "run_times": {"this_property": ["r²SCAN relaxation in a fixed cell, 3 runs (9 atoms, 6×6×6 k-mesh): from 12 s (2 steps) to 17 s (3 steps) on 4 vCPUs (AMD EPYC), summing to 42 s.", "r²SCAN single point with band energies, 3 runs (9 atoms, 4×4×4 k-mesh, bands at 22 k-points): 10 to 11 s each on 4 vCPUs (AMD EPYC), summing to 32 s.", "Together these used 4.9 vCPU-minutes."]}}